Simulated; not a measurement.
{"formula": "HfMnAu4", "space_group": "P4/mmm", "property": "relaxed structure and formation energy", "method": {"name": "r²SCAN", "program": "our DFT code", "known_error": "On magnetic metals in our tests, it missed measured formation enthalpies by 0.08 eV per atom and volumes by 2% on average. Its competing phases and elements may have used any of our builds. Put on one zero, their energies agreed within 0.13 meV per atom in nine of ten, but about one magnetic run in fifty ended in another state."}, "notes": ["A learned potential took the relaxation's first steps, and DFT finished it. No distortion of lower symmetry was looked for, except any that an order of spins or orbitals brings, so the crystal may be unstable against one.", "The values with spin–orbit coupling rest on a further run, with no atom moved and the spins started along c. All the others leave it out. In our tests on six compounds, our DFT code and VASP differed by 0.01 eV per atom on average in the coupling's effect on the formation energy.", "The hull is built from a list of measured and predicted phases of these elements, in the same method. Most of those were relaxed by a learned potential and then loosely by DFT, which in a few left the potential's cell as it was.", "In our tests the cohesive energies of 22 transition metals missed by 0.4 eV per atom on average, and a compound carries its elements' errors in proportion.", "The states at the Fermi level are averaged over about 0.1 eV.", "A label such as Au1 counts that element's sites, in the structure's order.", "The formation energy is relative to hcp Hf, antiferromagnetic δ-Mn (lower in r²SCAN than its usual form) and fcc Au.", "r²SCAN can give a metal moments that are too large, or that the real one lacks, and can choose the wrong order."], "values": {"formation_energy_eV_per_atom": -0.442, "energy_above_hull_meV_per_atom": 24, "cohesive_energy_eV_per_atom": 4.32, "band_gap_eV": 0.0, "states_at_fermi_level_per_eV_per_atom": 0.34, "unenhanced_sommerfeld_coefficient_mJ_per_K2_per_mol_of_atoms": 0.8, "density_g_per_cm3": 15.97, "volume_Å3_per_atom": 17.69, "magnetic_order": "ferromagnetic", "kind_of_order_is_decided_in_this_method": true, "net_moment_μB_per_formula_unit": 4.23, "formation_energy_with_spin_orbit_eV_per_atom": -0.466, "band_gap_with_spin_orbit_eV": 0.0, "states_at_fermi_level_with_spin_orbit_per_eV_per_atom": 0.32, "dimensions_of_bonding": 3, "is_polar": false, "nearest_neighbours_Å": {"Au–Au": 2.79, "Mn–Au": 2.83, "Hf–Au": 2.87}, "neighbours": {"Hf": "10 Au (8 at 2.87 and 2 at 2.97 Å) and 4 Hf at 3.49 Å", "Mn": "10 Au (8 at 2.83 and 2 at 2.89 Å)", "Au1": "5 Au (1 at 2.79 and 4 at 2.89 Å), 4 Mn at 2.83 Å and 1 Hf at 2.97 Å", "Au2": "4 Hf at 2.87 Å, 5 Au (4 at 2.89 and 1 at 2.94 Å) and 1 Mn at 2.89 Å"}, "shortest_distances_of_other_pairs_Å": {"Mn–Mn": 3.49}, "lowest_mixture_of_other_formulas": [{"formula": "Mn2Au3", "space_group": "I4/mmm", "share_of_atoms": 0.417, "formation_energy_eV_per_atom": -0.326, "structure_is_from": "Alexandria"}, {"formula": "HfAu3", "space_group": "Pmmn", "share_of_atoms": 0.333, "formation_energy_eV_per_atom": -0.505, "structure_is_from": "the Materials Project"}, {"formula": "HfAu2", "space_group": "I4/mmm", "share_of_atoms": 0.25, "formation_energy_eV_per_atom": -0.596, "structure_is_from": "the Materials Project"}], "energy_above_that_mixture_meV_per_atom": 11}, "structure": {"cell": {"a": 3.488, "c": 8.725}, "sites": [["Hf", "1a", 0, 0, 0], ["Mn", "1d", 0.5, 0.5, 0.5], ["Au", "2g", 0, 0, 0.3399], ["Au", "2h", 0.5, 0.5, 0.1682]], "relaxed_in": "r²SCAN", "before_relaxation": {"source": "a calculated one from the Open Quantum Materials Database", "space_group": "P4/mmm", "cell": {"a": 3.504, "c": 8.807}, "sites": [["Hf", "1a", 0, 0, 0], ["Mn", "1d", 0.5, 0.5, 0.5], ["Au", "2g", 0, 0, 0.3409], ["Au", "2h", 0.5, 0.5, 0.1691]]}}, "notes_on_the_results": {"notes": ["The crystal lies 24 meV per atom above another structure of this formula, one built by analogy with a form of LiHfAu₄, in space group C2/m. That structure has a formation energy of −0.466 eV per atom and 17.7 Å³ per atom, and is listed with 6 atoms in its primitive cell. On its own mesh of k-points, that structure's gap is zero in r²SCAN."]}, "run_times": {"relaxation_and_ground_state": ["The learned potential PET-OMat, first guess at the structure, which DFT may not use (6 atoms): 7 s on 4 vCPUs (Intel Xeon).", "Our DFT code, r²SCAN single point, 9 runs (spin-polarised): from 7 s (6 atoms, 100 k-points) to 35 s (12 atoms, 256 k-points, light settings) on 4 vCPUs (AMD EPYC), summing to 3.1 min.", "Our DFT code, r²SCAN single point, 4 runs (spin-polarised): from 11 s (12 atoms, 256 k-points, light settings) to 29 s (24 atoms, 96 k-points, light settings) on 16 vCPUs (AMD EPYC), summing to 81 s.", "Our DFT code, r²SCAN relaxation, 2 runs (spin-polarised): 18 s (6 atoms, 384 k-points, 5 steps) and 22 s (12 atoms, 392 k-points, 4 steps) on 16 vCPUs.", "Our DFT code, r²SCAN single point with band energies (6 atoms, 784 k-points, bands at 205 k-points, spin-polarised): 17 s on 16 vCPUs (AMD EPYC).", "Our DFT code, r²SCAN single point with density of states (6 atoms, 216 k-points, 1,728-point k-mesh for the density of states, spin-polarised): 19 s on 4 vCPUs (AMD EPYC).", "Our DFT code, r²SCAN+SOC single point with density of states (6 atoms, 216 k-points, 1,728-point k-mesh for the density of states): 27 s on 16 vCPUs (Intel Xeon).", "Together these used 58 vCPU-minutes."]}}